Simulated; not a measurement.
{"formula": "ScRhSb", "space_group": "Pnma", "property": "Bader charges", "method": {"name": "r²SCAN, with Bader's analysis of the density", "program": "our DFT code", "known_error": "In our tests on over 100 crystals, our DFT code's and VASP's mean charges of an element differed by 0.01 e in the median, and by about 0.3 e at most, in perchlorates, where our DFT code's match a calculation with all the electrons."}, "notes": ["A Bader charge is not an oxidation state: in a salt it's usually smaller, and in an alloy it also counts how the atoms share the space.", "Our own script averages the atoms' charges, and gives any maximum of the density on a bond between two like atoms of a non-metal or metalloid to those atoms.", "Electrons between the atoms, as in an electride, count as an atom's unless the density has a maximum there.", "The values leave out spin–orbit coupling."], "structure": {"cell": {"a": 6.776, "b": 4.417, "c": 7.7}, "sites": [["Sc", "4c", 0.0042, 0.25, 0.2069], ["Rh", "4c", 0.3093, 0.25, 0.9189], ["Sb", "4c", 0.2085, 0.25, 0.5939]], "relaxed_in": "r²SCAN", "starting_structure": "a guess, made by putting other elements into a known structure and scaling its cell"}, "values": {"mean_charges_e": {"Sc": 1.59, "Rh": -1.17, "Sb": -0.42}, "mean_basin_volumes_Å3": {"Sc": 11.7, "Rh": 22.1, "Sb": 23.8}}, "ground_state": {"method": "r²SCAN", "program": "our DFT code", "energy_above_hull_meV_per_atom": 61, "magnetic_order": "none"}, "notes_on_the_results": {"notes": ["The remaining notes are on the crystal's structure and ground state.", "The crystal lies 61 meV per atom above another structure of this formula, one from OQMD in space group F-43m."]}, "run_times": {"this_property": ["Our DFT code, r²SCAN single point with Bader charges (12 atoms, 400 k-points): 11 s on 16 vCPUs (AMD EPYC)."]}}